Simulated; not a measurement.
{"formula": "CsTmZnSe3", "space_group": "Cmcm", "property": "point defect", "of": {"defect": "Cs vacancy"}, "method": {"name": "DD-RSH-CAM supercell at one k-point, with the atoms held where r²SCAN+rVV10 left them after a search in PBEsol, and corrected for its size", "program": "VASP 6.6.1, with our DFT code for the band gap and the permittivities, and pydefect 0.10.1 for the correction"}, "notes": ["Charges from +1 to −1 were calculated, in a supercell of 48 atoms whose images lie 10.0 Å apart. There, at one mean-value k-point, away from Γ, VASP relaxed five defect structures with PBEsol, and then, with r²SCAN+rVV10, the best at each charge that the defect held. A relaxation stops, often at its first step in the second functional, once it is predicted to gain under 4 meV more in the first or 8 meV in the second, and that gain is counted. One that runs out of steps may have up to 50 meV left. The size correction (after Kumagai and Oba) uses a static permittivity of 6.7 to 12.2 by axis.", "VASP then ran DD-RSH-CAM on two of the defect's structures and on the perfect cell, with the atoms held. Those are the states that were stable in r²SCAN or might become so, and the hybrid hasn't tested any other charge. The valence-band top is the perfect cell's highest level, moved by r²SCAN's step from its k-point to the true top, and the gap of 3.7 eV is DD-RSH-CAM's by our DFT code. The 4f electrons of Tm are held in the core, so any band edge, level or trapping that they would bring is left out. DD-RSH-CAM's share of exact exchange falls from 100% at short range to 20% at long range, which is the inverse of the crystal's electronic permittivity, and is half way between at 0.4 Å.", "The remaining notes are on the crystal's structure and ground state.", "Tm is calculated as trivalent, with its 4f electrons held in the core, so their moment and levels are left out. Its PAW file is pslibrary's, regenerated with an added f projector that was set by agreement with VASP.", "Tm's empty 4f level may really lie below the conduction band, and narrow the gap.", "The gap in r²SCAN+rVV10 is usually too narrow, unless a real 4f level lies inside it."], "caution": "Some of these results are doubtful; see the notes after them.", "structure": {"cell": {"a": 4.08, "b": 15.806, "c": 10.761}, "sites": [["Cs", "4c", 0, 0.2583, 0.25], ["Tm", "4a", 0, 0, 0], ["Zn", "4c", 0, 0.5407, 0.25], ["Se", "4c", 0, 0.946, 0.25], ["Se", "8f", 0, 0.3822, 0.5556]], "relaxed_in": "r²SCAN+rVV10", "starting_structure": "a measured one from the Crystallography Open Database"}, "values": {"host_band_gap_eV": 3.66, "stable_charges": [0, -1], "further_charges_may_be_stable": true, "transition_levels": [{"charges": "0/-1", "above_valence_band_eV": 0.2, "below_conduction_band_eV": 3.46}]}, "ground_state": {"method": "r²SCAN+rVV10", "program": "our DFT code", "energy_above_hull_meV_per_atom": 0, "magnetic_order_without_4f_moments": "none"}, "notes_on_the_results": {"notes": ["As the Fermi level rises through the gap, the defect's charge goes from 0 to −1. (0/−1) lies 0.20 eV above the valence-band top and 3.46 eV below the conduction-band bottom. No positive state was found to be stable in the gap (but no starting structure put a second hole into the first one's distortion).", "Counting from the valence-band top, the study from r²SCAN+rVV10's energies, in HSE06's gap of 3.1 eV, has (0/−1) at 0.17 eV. That puts (0/−1) 2.90 eV below HSE06's conduction-band bottom. That study's energy at a charge of 0 isn't plain r²SCAN's, whose self-interaction tends to spread a carrier. The trapped hole's energy is taken from its orbital, as calculated in the same structure without that carrier.", "At a charge of −1, its 8 nearest Se (at first 3.60 to 3.83 Å away) move by under 0.05 Å on average, its 2 nearest Zn (at first 4.00 Å away) move by under 0.05 Å on average, and its 2 nearest Cs (at first 4.08 Å away) move about 0.25 Å inwards. At a charge of 0, with one unpaired electron and 43% of the atoms' spin on one Se, its 8 nearest Se (at first 3.60 to 3.83 Å away) move by under 0.05 Å on average, its 2 nearest Zn (at first 4.00 Å away) move by under 0.05 Å on average, and its 2 nearest Cs (at first 4.08 Å away) move about 0.2 Å inwards.", "At a charge of 0, DD-RSH-CAM leaves a force of 1.1 eV/Å, net of any in the perfect cell, on an atom, so that state might gain up to some tenths of an eV by relaxing."], "on_the_method": {"known_error": "This sort of defect wasn't checked systematically, but donors' levels deeper than 0.1 eV were 0.4 eV from measured ones on average, and anion vacancies' 0.2 eV."}}, "run_times": {"this_property": ["Our DFT code, r²SCAN DFPT permittivity and Born charges with their ground state (12 atoms, 81 k-points, 768-point k-mesh for the field's response in a reduced basis): 7.5 min on 16 vCPUs (AMD EPYC).", "Our DFT code, RPA@r²SCAN dielectric matrix at one q-point with its ground state (12 atoms, 3 k-points, 1,447 empty bands, 150 eV screening cutoff): 61 s on 16 vCPUs (Intel Xeon).", "Our DFT code, DD-RSH-CAM single point (12 atoms, 48 k-points): 2.6 min on 16 vCPUs (Intel Xeon).", "Our DFT code, DD-RSH-CAM's screened stand-in single point with band energies (12 atoms, 48 k-points, bands at 1 k-point): 3.5 min on 16 vCPUs (Intel Xeon).", "Our DFT code, r²SCAN single point, 2 runs (12 atoms): 14 s (48 k-points) and 20 s (120 k-points) on 4 vCPUs (Intel Xeon).", "Our DFT code, r²SCAN single point with band energies (12 atoms, 48 k-points, bands at 52 k-points): 13 s on 16 vCPUs (Intel Xeon).", "Our DFT code, r²SCAN single point with band energies, 2 runs (12 atoms): 13 s (48 k-points, bands at 8 k-points) and 27 s (81 k-points, bands at 4 k-points) on 4 vCPUs (Intel Xeon).", "Our DFT code, HSE06 single point with band energies (12 atoms, 48 k-points, bands at 1 k-point): 2.8 min on 16 vCPUs (Intel Xeon).", "Our DFT code, r²SCAN DFPT Γ-point phonons, permittivity and Born charges with their ground state (12 atoms, 81 k-points, 768-point k-mesh for the field's response in a reduced basis): 26 min on 16 vCPUs (Intel Xeon).", "pydefect, finite-size charge corrections, 11 runs: 2 to 4 s each on 4 vCPUs (AMD EPYC), summing to 31 s.", "Its runs, timed or not, include those on the perfect crystal, and the semilocal search for the defect's structures."]}}